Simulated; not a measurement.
{"formula": "SrPd6In6", "space_group": "Immm", "property": "optical response and colour of a metal", "method": {"name": "r²SCAN", "program": "dft", "known_error": "In our tests on 21 metals, its reflectance near 633 nm missed the measured one by 4 percentage points in the median, but by 19 to 28 in copper, TiN and AuAl₂, and in an earlier test by 38 in VN."}, "notes": ["The spectrum is that of independent particles, without local fields or spin–orbit coupling. The free electrons' damping isn't calculated, but taken as 0.1 eV. The transitions between bands are smeared by 0.1 eV, and their lifetimes, which would smooth peaks and dips, are left out.", "A reflectance is a flat surface's at normal incidence, and the colour is that of its mirror reflection in daylight. They and ε are means over polarisations. The film is free-standing and has that mean ε, and the sunlight is AM1.5G. The sphere is far smaller than the wavelength, and a value for a range is a mean over photon energy.", "The lowest plasmon is taken as the first energy at which ε₁ rises through zero with an ε₂ under 2, or under 5 if that zero is sharp. The strongest peak of energy loss can lie far higher. Over 8 eV ε₁ often grazes zero, so the plasmon can be many eV wide, and another zero could have counted. Its energy hasn't been tested against measurement."], "values": {"unscreened_plasma_energy_of_free_electrons_eV": 4.25, "least_unscreened_plasma_energy_over_polarisations_eV": 3.24, "polarisation_of_plasmon_and_onset": "along b", "lowest_plasmon_eV": 11.87, "interband_onset_eV": null, "reflectance_percent": {"450 nm": 54, "550 nm": 63, "633 nm": 63, "650 nm": 63}, "permittivity_at_633_nm": {"ε1": -6.9, "ε2": 17}, "interband_ε2": {"0.5 eV": 102, "0.75 eV": 46, "1 eV": 33, "1.25 eV": 25, "1.5 eV": 19, "2 eV": 17, "3 eV": 9.6, "5 eV": 5.3}, "plasmonic_quality_−ε1/ε2_at_633_nm": 0.4, "colour_CIELAB": {"L*": 83, "a*": -2, "b*": 7, "C*": 7}, "sunlight_absorbed_by_an_opaque_piece_percent": 34, "daylight_through_a_10_nm_film_percent": 28, "width_of_hyperbolic_range_eV": 0.0, "absorption_of_a_small_sphere_in_water_um2_per_um3": {"400 to 700 nm": 20, "700 to 1350 nm": 4.7}, "mean_interband_ε2_from_800_to_2500_nm": 39}, "structure": {"cell": {"a": 5.64, "b": 9.163, "c": 9.779}, "sites": [["Sr", "2a", 0, 0, 0], ["Pd", "4h", 0, 0.2609, 0.5], ["Pd", "8k", 0.25, 0.25, 0.25], ["In", "4g", 0, 0.3412, 0], ["In", "4i", 0, 0, 0.3439], ["In", "4j", 0.5, 0, 0.1818]], "relaxed_in": "r²SCAN", "starting_structure": "a calculated one from the Alexandria database"}, "ground_state": {"method": "r²SCAN", "program": "dft", "energy_above_hull_meV_per_atom": 50, "magnetic_order": "none"}, "notes_on_the_results": {"notes": ["The free electrons' plasma energy is 4.25 eV (3.5 along a, 5.6 along b and 3.2 along c). The plasmon is given for light polarised along b, where the crystal conducts best. With the transitions between bands, the lowest plasmon lies at 11.87 eV, where that polarisation's ε₁ rises through zero and ε₂, with the free electrons' part, is 1.2.", "For light polarised along b, the ε₂ of the transitions between bands is already over 1 at 0.3 eV, the lowest energy that is looked at, so no onset is given. A clear window, in which it stays under 1 just above the plasmon, is looked for only where the plasmon lies under 5 eV.", "At 633 nm, by axis, ε is −2.3 + 19i along a, −17 + 12i along b and −1.2 + 21i along c. Depending on the polarisation, it reflects 55% along a, 78% along b and 55% along c, a contrast of 23 points.", "The absorption of a small sphere of it in water has no strong, clear peak between 0.5 and 5 eV, but rises to 88 μm² per μm³ by 5 eV. The sphere's plasmon needs ε₁ near −3.5 and a small ε₂.", "From 1.76 eV to 1.88 eV, ε₁ is negative for one polarisation and positive for another. But to count as hyperbolic it has to be larger in size than ε₂ in both, and no such range is 0.05 eV wide. Within that stretch it comes nearest at 1.83 eV, where ε is −2.9 + 19i along a, −19 + 14i along b and 0.43 + 19i along c."]}, "run_times": {"this_property": ["r²SCAN single point with independent-particle optics (13 atoms, 256 k-points, 128-point k-mesh for the optics, 208 bands, k·p interpolation between the k-points): 2.7 min on 4 vCPUs (AMD EPYC)."]}}